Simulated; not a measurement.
{"formula": "PdAu4Zn3", "space_group": "I4/mmm", "property": "Bader charges", "method": {"name": "r²SCAN, with Bader's analysis of the density", "program": "our DFT code", "known_error": "In our tests on over 100 crystals, our DFT code's and VASP's mean charges of an element differed by 0.01 e in the median, and by about 0.3 e at most, in perchlorates, where our DFT code's match a calculation with all the electrons."}, "notes": ["A Bader charge is not an oxidation state: in a salt it's usually smaller, and in an alloy it also counts how the atoms share the space.", "Our own script averages the atoms' charges, and gives any maximum of the density on a bond between two like atoms of a non-metal or metalloid to those atoms.", "Electrons between the atoms, as in an electride, count as an atom's unless the density has a maximum there.", "The values leave out spin–orbit coupling."], "structure": {"cell": {"a": 4.04, "c": 15.435}, "sites": [["Pd", "2a", 0, 0, 0], ["Au", "8g", 0, 0.5, 0.1298], ["Zn", "2b", 0, 0, 0.5], ["Zn", "4e", 0, 0, 0.2467]], "relaxed_in": "r²SCAN", "starting_structure": "a calculated one from the Alexandria database"}, "values": {"mean_charges_e": {"Pd": -0.12, "Au": -0.43, "Zn": 0.61}, "mean_basin_volumes_Å3": {"Pd": 16.3, "Au": 18.9, "Zn": 11.4}}, "ground_state": {"method": "r²SCAN", "program": "our DFT code", "energy_above_hull_meV_per_atom": 32, "magnetic_order": "none"}, "run_times": {"this_property": ["Our DFT code, r²SCAN single point with Bader charges (8 atoms, 800 k-points): 25 s on 4 vCPUs (AMD EPYC)."]}}